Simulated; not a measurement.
{"material": "amorphous SiO₂/largely crystalline HfO₂ with an oxide layer of 50% Ge and 50% Mo", "family": "dipole layers between amorphous silica and largely crystalline hafnia", "design": {"dopant": "Mo", "codopant": "Ge", "share": 50}, "added_cations_1e14_per_cm2": {"Ge": 3.63, "Mo": 3.63}, "method": "Learned potentials made this structure. NEP89 quenched the two films, and PET-MAD relaxed them, and then, with every mass set to 25 u, melted the middle of the stack at 5000 K, held it at 3200 K for 4.5 ps, cooled it to 1400 K in 9 ps and then to 100 K, and relaxed it. r²SCAN at 500 eV (PAW, Γ point, dipole correction) then relaxed it for up to 12 steps, towards 0.12 eV/Å. Atoms tagged 0 stayed where the potentials put them, and those tagged 2 moved as one body. The undoped stacks' and crystalline oxides' values were calculated beforehand in the DFT code, with the same PAW files. A threshold shift is the vacuum step of a blank, which is the same stack with a layer of HfO₂, less this stack's.", "check_against_measurements": "This method missed its check: for six elements, differences between mean shifts were 0.32 V off, where 0.25 was allowed and predicting no change gives 0.44. That supports a large change's direction, and not its size. The other quantities are unchecked. No measured shift was compared for Ge. No measured shift was compared for Mo.", "limits": "There is no silicon channel, gate metal or fixed charge, and the layer was put at the interface by hand. The potentials have no explicit long-range electrostatics. PET-MAD's energies favour large dipoles more than r²SCAN's do, so it probably exaggerates differences between layers. The slab's free faces can set its gap. The melt's height is fixed by an assumed volume for each oxide, which the added thickness mostly repeats.", "note": "This is one small glass. Its step scatters from glass to glass by 0.6 to 1.2 V, depending on the layer, so only the mean of many is a prediction. A state's shares are as the DFT code divides it among the atoms, and another division would give other shares.", "zero_of_the_shifts": "The blank only adds HfO₂ to HfO₂, which should shift nothing, yet its vacuum step lies 0.26 ± 0.05 V from that of the stack with no layer, for an unknown cause. So the zero of these shifts is unsure by about that much, and those from the blank were mostly more negative than the measured ones.", "threshold_shift_of_all_cells_V": {"mean": -0.362, "standard_error": 0.067, "cells": 127, "mean_from_the_stack_with_no_layer": -0.097}, "r2SCAN": {"vacuum_step_hafnia_less_silica_eV": -0.511, "slab_gap_eV": 2.753, "highest_filled_state_shares": {"O": 0.95, "Si": 0.0, "Hf": 0.05, "Ge": 0.0, "Mo": 0.0}, "lowest_empty_state_shares": {"O": 0.41, "Si": 0.02, "Hf": 0.01, "Ge": 0.0, "Mo": 0.56}, "threshold_shift_V": -1.35, "largest_force_left_eV_per_angstrom": 0.088, "dopants": {"Ge": {"effective_coordination_number": 3.96, "oxygen_bond_angstrom": 1.761, "share_of_its_oxygens_on_Si": 0.07, "share_of_its_oxygens_on_Hf": 0.79}, "Mo": {"effective_coordination_number": 3.63, "oxygen_bond_angstrom": 1.766, "share_of_its_oxygens_on_Si": 0.19, "share_of_its_oxygens_on_Hf": 0.44}}, "Si_O_Si_bridges": 46, "oxygens_on_one_Si": 4, "O_O_bonds": 0}, "structure_from_the_learned_potentials": {"cell_angstrom": [10.5, 10.5, 30.0], "elements": "O O O O Si O Si O O O O O Si O O Si Si Si O Si Si O O O Si O Si O O Si O O O Si O O O O O Si Si O O Si O O O O O Si Si O O O O O O Si Si O Si O O O Si Si O O Si O O Si O Hf Hf O O O O O O O O O O O O Hf O O Hf Hf O O O Hf Hf O O Hf O Hf Hf O Hf Hf Hf Hf O O Hf O Hf O O O O O O O O O O Hf O O O O Hf Hf Hf Hf O O O O Hf O Hf O O Hf O O Ge Mo O O O O O O O O Mo O O O Ge O O O O Mo Ge O Ge Mo O O O O", "tags": "0100111100100001010001101111000100100000111011001000101111110001101011012121122222111221122212221112111211211122221211112111212221121222222121111111111111111111111111111111", "positions_angstrom": [[7.958, 3.794, 7.676], [6.227, 8.497, 10.058], [5.118, 6.359, 5.376], [9.864, 5.05, 6.125], [2.86, 9.779, 9.566], [0.891, 2.911, 9.914], [3.302, 4.116, 11.025], [6.478, 10.141, 12.082], [9.252, 0.925, 7.827], [0.346, 1.408, 5.694], [4.812, 4.273, 11.57], [6.62, 9.999, 7.69], [1.799, 3.466, 8.638], [5.679, 4.941, 7.465], [5.818, 0.955, 5.517], [10.27, 7.598, 11.637], [1.825, 1.175, 6.372], [3.336, 8.853, 12.526], [1.164, 7.209, 6.583], [4.845, 2.131, 6.068], [5.746, 4.946, 5.832], [6.51, 3.696, 9.733], [6.562, 2.208, 11.856], [1.703, 10.051, 6.378], [1.659, 1.828, 10.901], [8.912, 7.1, 10.802], [6.185, 8.62, 11.684], [7.26, 4.691, 12.145], [5.318, 7.782, 7.706], [0.31, 5.913, 7.157], [3.46, 8.271, 6.031], [2.748, 2.744, 11.688], [8.858, 8.914, 8.856], [5.643, 9.071, 8.639], [2.826, 9.089, 11.015], [2.117, 8.838, 8.456], [7.311, 4.863, 5.367], [4.976, 3.59, 5.316], [1.847, 2.175, 7.66], [2.095, 8.552, 6.858], [9.623, 7.594, 9.386], [10.167, 9.059, 12.361], [7.645, 0.653, 9.945], [9.296, 1.217, 6.198], [8.513, 5.928, 14.334], [3.193, 3.934, 9.392], [4.357, 10.012, 8.957], [9.771, 6.56, 8.182], [0.357, 6.438, 12.581], [6.4, 3.652, 8.149], [5.002, 7.804, 6.106], [8.697, 2.614, 5.622], [0.543, 7.828, 10.196], [8.28, 0.032, 5.648], [10.133, 0.126, 10.184], [8.781, 0.818, 12.338], [2.54, 5.462, 11.503], [8.916, 0.029, 9.118], [7.372, 0.857, 11.544], [2.489, 7.653, 13.163], [6.719, 10.214, 6.053], [3.318, 1.574, 5.794], [5.481, 2.404, 7.578], [0.886, 1.059, 12.116], [10.127, 0.094, 11.81], [8.514, 4.124, 6.18], [2.324, 0.766, 9.871], [6.064, 8.851, 5.428], [6.278, 3.686, 11.305], [7.165, 7.61, 12.541], [1.253, 4.799, 7.889], [1.956, 6.171, 12.84], [6.272, 2.366, 22.861], [8.667, 9.582, 20.38], [7.737, 2.363, 24.253], [0.748, 0.561, 17.15], [10.132, 6.038, 19.05], [1.019, 5.866, 22.864], [1.02, 9.37, 22.86], [1.022, 2.369, 22.87], [8.995, 9.379, 22.663], [3.784, 7.62, 24.619], [4.545, 0.606, 20.917], [6.446, 1.329, 17.074], [1.234, 3.613, 17.296], [6.59, 4.111, 24.683], [3.747, 9.38, 22.664], [0.096, 9.289, 16.59], [2.638, 1.766, 15.465], [3.782, 4.118, 24.63], [5.16, 7.614, 23.154], [7.742, 5.863, 24.252], [4.415, 8.622, 18.656], [1.345, 7.618, 24.672], [8.998, 2.367, 22.671], [5.154, 0.616, 23.153], [0.82, 4.352, 19.266], [5.149, 2.973, 18.932], [2.781, 1.778, 18.649], [10.404, 0.619, 23.155], [2.425, 3.97, 20.479], [6.178, 7.37, 19.21], [3.766, 9.249, 20.574], [6.595, 7.614, 24.679], [3.593, 5.767, 20.455], [3.948, 2.516, 20.409], [7.742, 9.367, 24.249], [0.756, 0.585, 19.079], [10.244, 0.466, 21.039], [0.25, 2.456, 19.513], [2.492, 5.866, 24.249], [6.269, 9.365, 22.864], [2.49, 2.367, 24.258], [9.029, 4.118, 24.626], [3.834, 7.111, 16.213], [1.338, 0.616, 24.682], [8.686, 10.274, 16.521], [6.508, 4.388, 17.035], [2.036, 9.74, 19.836], [7.679, 7.753, 20.568], [9.029, 0.615, 24.628], [10.201, 7.656, 21.042], [9.855, 4.224, 20.951], [8.875, 6.07, 20.607], [6.586, 0.616, 24.678], [1.146, 9.644, 14.959], [3.78, 0.619, 24.626], [1.341, 4.12, 24.684], [10.407, 7.619, 23.151], [8.934, 2.117, 20.557], [4.937, 5.5, 16.594], [10.406, 4.115, 23.158], [2.336, 5.236, 14.102], [8.996, 5.869, 22.667], [9.034, 7.62, 24.62], [3.749, 5.864, 22.667], [2.491, 9.37, 24.248], [3.747, 2.371, 22.672], [5.154, 4.112, 23.158], [9.055, 7.867, 16.179], [6.271, 5.862, 22.867], [1.068, 7.666, 19.465], [5.03, 7.537, 20.941], [9.055, 0.732, 18.917], [3.455, 8.482, 17.152], [7.494, 8.587, 16.638], [7.246, 9.081, 18.494], [6.563, 9.044, 15.306], [4.777, 5.838, 18.72], [1.729, 8.326, 17.529], [7.613, 0.629, 20.95], [7.165, 5.448, 19.614], [3.486, 4.06, 16.442], [2.534, 7.521, 20.86], [1.282, 4.676, 15.581], [3.701, 9.975, 16.305], [6.486, 7.071, 17.146], [0.104, 3.843, 14.737], [2.635, 0.044, 15.025], [3.347, 10.19, 13.442], [8.791, 2.628, 16.36], [0.574, 6.109, 16.116], [7.891, 2.91, 18.979], [7.117, 6.001, 13.443], [6.533, 4.006, 18.712], [2.125, 5.936, 18.992], [2.723, 2.534, 17.059], [8.117, 1.432, 17.333], [4.792, 8.2, 12.328], [5.787, 5.729, 14.567], [4.905, 4.196, 21.105], [10.184, 9.105, 18.806]]}, "structure_after_r2SCAN": {"cell_angstrom": [10.5, 10.5, 30.0], "elements": "O O O O Si O Si O O O O O Si O O Si Si Si O Si Si O O O Si O Si O O Si O O O Si O O O O O Si Si O O Si O O O O O Si Si O O O O O O Si Si O Si O O O Si Si O O Si O O Si O Hf Hf O O O O O O O O O O O O Hf O O Hf Hf O O O Hf Hf O O Hf O Hf Hf O Hf Hf Hf Hf O O Hf O Hf O O O O O O O O O O Hf O O O O Hf Hf Hf Hf O O O O Hf O Hf O O Hf O O Ge Mo O O O O O O O O Mo O O O Ge O O O O Mo Ge O Ge Mo O O O O", "tags": "0100111100100001010001101111000100100000111011001000101111110001101011012121122222111221122212221112111211211122221211112111212221121222222121111111111111111111111111111111", "positions_angstrom": [[7.958, 3.794, 7.676], [6.201, 8.457, 10.051], [5.118, 6.359, 5.376], [9.864, 5.05, 6.125], [2.864, 9.768, 9.568], [0.891, 2.902, 9.906], [3.268, 4.111, 11.02], [6.638, 9.965, 12.127], [9.252, 0.925, 7.827], [0.346, 1.408, 5.694], [4.788, 4.269, 11.538], [6.62, 9.999, 7.69], [1.799, 3.466, 8.638], [5.679, 4.941, 7.465], [5.818, 0.955, 5.517], [10.197, 7.616, 11.637], [1.825, 1.175, 6.372], [3.303, 8.797, 12.493], [1.164, 7.209, 6.583], [4.845, 2.131, 6.068], [5.746, 4.946, 5.832], [6.508, 3.652, 9.73], [6.333, 2.027, 11.767], [1.703, 10.051, 6.378], [1.647, 1.813, 10.901], [8.865, 7.098, 10.776], [6.19, 8.495, 11.688], [7.25, 4.424, 12.191], [5.318, 7.782, 7.706], [0.31, 5.913, 7.157], [3.46, 8.271, 6.031], [2.741, 2.727, 11.675], [8.858, 8.914, 8.856], [5.643, 9.071, 8.639], [2.827, 9.019, 10.973], [2.117, 8.838, 8.456], [7.311, 4.863, 5.367], [4.976, 3.59, 5.316], [1.847, 2.175, 7.66], [2.095, 8.552, 6.858], [9.607, 7.591, 9.386], [10.038, 9.088, 12.324], [7.601, 0.594, 9.93], [9.296, 1.217, 6.198], [8.286, 5.689, 14.437], [3.188, 3.928, 9.384], [4.357, 10.012, 8.957], [9.771, 6.56, 8.182], [0.276, 6.454, 12.582], [6.4, 3.652, 8.149], [5.002, 7.804, 6.106], [8.697, 2.614, 5.622], [0.509, 7.834, 10.214], [8.28, 0.032, 5.648], [10.112, 0.16, 10.176], [8.748, 0.927, 12.292], [2.462, 5.432, 11.48], [8.899, 0.026, 9.116], [7.325, 0.781, 11.533], [2.454, 7.598, 13.124], [6.719, 10.214, 6.053], [3.318, 1.574, 5.794], [5.481, 2.404, 7.578], [0.863, 1.056, 12.114], [10.073, 0.136, 11.805], [8.514, 4.124, 6.18], [2.32, 0.748, 9.881], [6.064, 8.851, 5.428], [6.204, 3.556, 11.29], [7.08, 7.37, 12.497], [1.253, 4.799, 7.889], [1.87, 6.138, 12.822], [5.966, 2.196, 22.673], [8.382, 9.424, 20.174], [7.431, 2.194, 24.066], [0.498, 0.417, 16.977], [9.846, 5.874, 18.868], [0.713, 5.696, 22.676], [0.713, 9.201, 22.673], [0.716, 2.2, 22.683], [8.689, 9.21, 22.475], [3.477, 7.45, 24.432], [4.251, 0.44, 20.742], [6.249, 1.263, 16.819], [0.927, 3.446, 17.118], [6.283, 3.942, 24.495], [3.44, 9.211, 22.476], [-0.167, 9.152, 16.4], [2.358, 1.663, 15.304], [3.475, 3.948, 24.443], [4.853, 7.445, 22.966], [7.435, 5.693, 24.065], [4.15, 8.471, 18.485], [1.038, 7.449, 24.485], [8.691, 2.197, 22.484], [4.847, 0.447, 22.965], [0.532, 4.186, 19.099], [4.929, 2.798, 18.762], [2.523, 1.628, 18.478], [10.097, 0.449, 22.968], [2.161, 3.798, 20.274], [5.902, 7.225, 19.024], [3.474, 9.084, 20.399], [6.288, 7.444, 24.491], [3.311, 5.601, 20.273], [3.693, 2.352, 20.22], [7.436, 9.198, 24.062], [0.487, 0.423, 18.908], [9.95, 0.296, 20.844], [-0.006, 2.289, 19.358], [2.185, 5.696, 24.062], [5.962, 9.196, 22.676], [2.184, 2.198, 24.07], [8.723, 3.948, 24.439], [3.625, 7.007, 16.027], [1.031, 0.446, 24.494], [8.44, 10.152, 16.316], [6.246, 4.265, 16.831], [1.758, 9.568, 19.648], [7.398, 7.594, 20.367], [8.722, 0.446, 24.44], [9.912, 7.494, 20.848], [9.571, 4.066, 20.765], [8.587, 5.913, 20.42], [6.28, 0.447, 24.491], [0.927, 9.528, 14.784], [3.473, 0.449, 24.439], [1.035, 3.95, 24.497], [10.1, 7.449, 22.963], [8.657, 1.957, 20.363], [4.65, 5.356, 16.437], [10.099, 3.946, 22.971], [2.203, 5.173, 14.063], [8.69, 5.699, 22.479], [8.727, 7.45, 24.432], [3.443, 5.694, 22.479], [2.184, 9.201, 24.06], [3.44, 2.201, 22.484], [4.847, 3.943, 22.97], [8.792, 7.766, 15.954], [5.964, 5.692, 22.68], [0.787, 7.497, 19.279], [4.75, 7.372, 20.751], [8.799, 0.589, 18.713], [3.192, 8.352, 16.986], [7.227, 8.453, 16.469], [6.978, 8.955, 18.304], [6.269, 8.951, 15.173], [4.495, 5.699, 18.523], [1.465, 8.157, 17.334], [7.327, 0.472, 20.726], [6.885, 5.29, 19.416], [3.196, 3.922, 16.325], [2.248, 7.356, 20.674], [1.038, 4.536, 15.436], [3.433, 9.878, 16.2], [6.254, 6.924, 16.961], [-0.08, 3.745, 14.472], [2.4, -0.057, 14.903], [3.229, 10.145, 13.373], [8.623, 2.496, 16.133], [0.286, 5.944, 15.962], [7.679, 2.779, 18.744], [6.976, 5.773, 13.428], [6.294, 3.843, 18.499], [1.84, 5.767, 18.811], [2.429, 2.391, 16.906], [7.916, 1.32, 17.11], [4.773, 8.18, 12.331], [5.535, 5.548, 14.402], [4.625, 4.038, 20.915], [9.912, 8.947, 18.591]]}, "run_times": ["melt and quench of 2 cells with the learned potential PET-MAD, 64 runs (172 atoms): 2,213 to 8,244 s each on 4 vCPUs (AMD EPYC, Intel Xeon).", "r²SCAN relaxation, 128 runs (172 atoms): 115 to 1,035 s each on 16 vCPUs (AMD EPYC, Intel Xeon).", "HSE06 single point, 4 runs (172 atoms): 483 to 725 s each on 16 vCPUs (AMD EPYC, Intel Xeon)."]}